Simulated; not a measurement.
{"formula": "Cs3Sr2Br7", "space_group": "I4/mmm", "property": "Bader charges", "method": {"name": "r²SCAN+rVV10, with Bader's analysis of the density", "program": "our DFT code", "known_error": "In our tests on over 100 crystals, our DFT code's and VASP's mean charges of an element differed by 0.01 e in the median, and by about 0.3 e at most, in perchlorates, where our DFT code's match a calculation with all the electrons."}, "notes": ["A Bader charge is not an oxidation state: in a salt it's usually smaller, and in an alloy it also counts how the atoms share the space.", "Our own script averages the atoms' charges, and gives any maximum of the density on a bond between two like atoms of a non-metal or metalloid to those atoms.", "The remaining notes are on the crystal's structure and ground state.", "The gap of a halide in r²SCAN+rVV10 is typically 25 to 35% too narrow, by our tests."], "values": {"mean_charges_e": {"Cs": 0.88, "Sr": 1.56, "Br": -0.82}, "mean_basin_volumes_Å3": {"Cs": 43.2, "Sr": 18.3, "Br": 45.9}}, "structure": {"cell": {"a": 5.885, "c": 29.588}, "sites": [["Cs", "2a", 0, 0, 0], ["Cs", "4e", 0, 0, 0.1802], ["Sr", "4e", 0, 0, 0.3989], ["Br", "2b", 0, 0, 0.5], ["Br", "4e", 0, 0, 0.2989], ["Br", "8g", 0, 0.5, 0.0953]], "relaxed_in": "r²SCAN+rVV10", "starting_structure": "a calculated one from the Alexandria database"}, "ground_state": {"method": "r²SCAN+rVV10", "program": "our DFT code", "energy_above_hull_meV_per_atom": 41, "magnetic_order": "none"}, "notes_on_the_results": {"notes": ["The basins leave out 5% of the cell, where the density is under 0.001 electrons per bohr³."]}, "run_times": {"this_property": ["Our DFT code, r²SCAN+rVV10 single point with Bader charges (12 atoms, 100 k-points): 22 s on 4 vCPUs (AMD EPYC)."]}}